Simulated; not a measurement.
{"formula": "C14H8Br2S2", "space_group": "C2/c", "property": "effective masses", "method": {"name": "r²SCAN+rVV10 without spin–orbit coupling or phonons, as the bare bands' conductivity masses, averaged over each edge's carriers at 300 K", "program": "The DFT code and BoltzTraP2 26.3.1", "known_error": "We have no test on crystals of molecules, whose masses depend strongly on the functional, and whose real carriers often hop as small polarons."}, "notes": ["A carrier's mass is the harmonic mean over directions.", "The distance to the next band is the least at one k-point, among the states within 0.1 eV of the edge.", "Coordinates of k are in the reciprocal axes of the conventional cell.", "The remaining notes are on the crystal's structure and ground state.", "In a crystal of molecules, the gap in r²SCAN+rVV10 was typically 35 to 45% narrower than by G₀W₀ in our tests."], "values": {"electron_mass_mₑ": 1.2, "electron_masses_by_direction_mₑ": {"at 7° from c": 0.72, "at 7° from the normal to the bc plane": 1.5, "along b": 1.8}, "electron_density_of_states_mass_mₑ": 1.2, "effective_density_of_conduction_states_at_300_K_per_cm3": 3.1e+19, "conduction_bottom_at": "zone-boundary point k = (1, 0, 0)", "distance_to_the_next_conduction_band_eV": 0.06, "hole_mass_mₑ": 2.9, "hole_masses_by_direction_mₑ": {"along c": 1.6, "along b": 4.1, "normal to the bc plane": 7.5}, "hole_density_of_states_mass_mₑ": 2.8, "effective_density_of_valence_states_at_300_K_per_cm3": 1.2e+20, "valence_top_at": "Γ", "distance_to_the_next_valence_band_eV": 0.03}, "structure": {"cell": {"a": 21.833, "b": 4.06, "c": 14.368, "beta": 103.54}, "sites": [["C", "8f", 0.0321, 0.1118, 0.2873], ["C", "8f", 0.0585, 0.1829, 0.6537], ["C", "8f", 0.0802, 0.0679, 0.7475], ["C", "8f", 0.0974, 0.3574, 0.6072], ["C", "8f", 0.1425, 0.1294, 0.7932], ["C", "8f", 0.1594, 0.416, 0.6555], ["C", "8f", 0.1824, 0.3039, 0.7487], ["H", "8f", 0.0477, 0.3625, 0.3077], ["H", "8f", 0.0797, 0.4471, 0.5349], ["H", "8f", 0.19, 0.4473, 0.12], ["H", "8f", 0.2304, 0.3557, 0.7865], ["S", "8f", 0.0197, 0.0798, 0.8985], ["Br", "8f", 0.1748, 0.0305, 0.4197]], "relaxed_in": "r²SCAN+rVV10", "starting_structure": "a measured one from the Crystallography Open Database"}, "ground_state": {"method": "r²SCAN+rVV10", "program": "dft", "energy_above_hull_meV_per_atom": 179, "magnetic_order": "none"}, "run_times": {"this_property": ["r²SCAN+rVV10 single point with band energies, 6 runs (52 atoms, 20 k-points): from 9 s (bands at 5 k-points) to 80 s (bands at 320 k-points) on 16 vCPUs, summing to 4.8 min.", "BoltzTraP2, band interpolation and Boltzmann transport (52 atoms, 8 bands, 428 irreducible k-points): 17 s on 4 vCPUs (AMD EPYC).", "Together these used 78 vCPU-minutes."]}}